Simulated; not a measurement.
{"material": "amorphous Si₇₃B₂₇ oxide", "family": "silicate glasses and oxynitrides", "design": {"base": "Si", "second": "B", "second_percent": 27, "third": null, "third_percent": 0, "fourth": null, "fourth_percent": 0, "nitrogen": 0}, "nominal_atomic_percent": {"B": 9.42, "O": 65.1, "Si": 25.48}, "method": "One cell of this glass, which learned potentials quenched from the melt and DFT then relaxed. One cell's values scatter about the glass's. Springs kept the hot anions from pairing. So fast a quench leaves more disorder than a real glass has, and the composition may really crystallise or unmix. VASP then calculated the cells in r²SCAN+rVV10 at one k-point, without spin. A cell counts as relaxed if no force is over 0.15 eV/Å. A learned potential proposes how the ions follow a strain or a field, and directions in which it slides are pinned. That can leave one cell's modulus a fifth too high. The moduli are Voigt's averages, an upper bound. Neighbours are counted within 1.32 times the cation's usual distance to its three nearest anions, and their means are over the cations. The mean bond length averages each kind of bond's median. The formation energy is from the elements' crystals and molecules, whose runs had their own cutoff and k-meshes, with no correction. The electrons' responses are plain r²SCAN's. The spectrum is of independent electrons on a finer mesh, with the empty bands raised by HSE06's shift. Tauc's line is fitted where α is 30,000 to 200,000 per cm, and no gap is given where it ends well below the cells' lowest transitions. The index is at 633 nm, from ε∞ in a finite field, with that spectrum's dispersion.", "check_against_measurements": {"summary": "Against measurements on dense films and bulk glasses of oxides and oxynitrides, this method's mean error, and its root-mean-square error in a change, were: density 1% low and 5% (45 cases); Young's modulus 18% low and 21% (29 cases); index 1% high and 3% (34 cases); dielectric constant κ 3% low and 37% (76 cases); Tauc gap 13% low and 23% (31 cases, and 1 with no value). Over amorphous materials of all sorts, they were 1% high and 2% for 50 bond lengths, and 1% high and 13% for 53 coordination numbers. No formation energy or thermal conductivity was compared.", "properties": {"density": {"bar": "met", "least_change_taken_as_resolved": "12%"}, "Young's modulus": {"bar": "missed, with an error in a change of 21% (23% among films), against a bar of 11% and 64% for predicting no change", "least_change_taken_as_resolved": "26%"}, "refractive index": {"bar": "missed, with an error in a change of 4.1% among films, against a bar of 3.5% and 19% for predicting no change", "least_change_taken_as_resolved": "7%"}, "dielectric constant κ": {"bar": "missed, with an error in a change of 37% (45% among films), against a bar of 15% and 90% for predicting no change", "least_change_taken_as_resolved": "57%"}, "Tauc gap": {"bar": "missed, with an error in a change of 23%, against a bar of 9% and 39% for predicting no change", "least_change_taken_as_resolved": "26%"}, "mean bond length": {"bar": "missed, with an error in a change of 2.7% among films, against a bar of 2% and 22% for predicting no change", "least_change_taken_as_resolved": "4%"}, "mean coordination number": {"bar": "missed, with an error in a change of 13% (15% among films), against a bar of 10% and 69% for predicting no change", "least_change_taken_as_resolved": "17%"}}}, "atoms_in_the_cell": {"B": 10, "O": 67, "Si": 26}, "density_g_per_cm3": 2.215, "youngs_modulus_gpa": 58.533, "mean_coordination": 3.694, "mean_bond_length_angstrom": 1.564, "formation_energy_ev_per_atom": -2.835, "static_dielectric_constant": 3.854, "refractive_index": 1.482, "tauc_gap_ev": 7.89, "bulk_modulus_gpa": 32.088, "shear_modulus_gpa": 24.471, "electronic_dielectric_constant": 2.172, "hse06_gap_between_levels_at_gamma_ev": 7.062, "failures": [], "structure_from_the_learned_potential": {"cubic_cell_side_angstrom": 11.282, "positions_angstrom": {"B": [[8.405, 2.803, 10.249], [0.224, 10.353, 8.991], [4.252, 8.952, 4.23], [10.406, 3.116, 7.019], [0.53, 10.99, 3.843], [4.26, 7.076, 8.821], [1.674, 4.538, 0.424], [1.411, 3.889, 7.898], [8.708, 3.743, 5.274], [4.151, 7.254, 2.394]], "O": [[0.767, 5.269, 1.137], [1.44, 3.187, 0.314], [1.094, 9.799, 3.486], [0.299, 10.038, 0.644], [10.248, 8.796, 4.692], [0.5, 0.043, 5.15], [1.107, 7.338, 3.928], [2.223, 4.136, 6.828], [0.061, 3.713, 7.822], [1.994, 4.978, 4.386], [11.118, 7.635, 10.899], [4.154, 1.039, 3.208], [9.445, 5.505, 1.045], [1.779, 0.746, 1.102], [3.966, 5.75, 8.792], [3.818, 9.219, 5.488], [7.857, 7.872, 5.023], [2.804, 5.074, 11.126], [8.398, 2.467, 4.764], [2.728, 2.95, 2.485], [8.332, 8.421, 9.17], [9.144, 9.236, 0.308], [0.237, 6.099, 6.042], [10.363, 7.879, 7.55], [8.35, 2.637, 0.266], [5.84, 11.175, 1.494], [6.768, 9.733, 10.788], [0.917, 0.237, 8.962], [1.019, 2.654, 4.979], [3.668, 3.019, 4.934], [5.694, 0.855, 10.297], [3.392, 1.178, 9.111], [6.143, 5.963, 4.02], [4.828, 7.625, 9.953], [8.578, 10.78, 4.509], [4.261, 8.075, 1.317], [2.995, 10.286, 7.694], [8.459, 2.994, 9.048], [1.076, 6.705, 8.67], [4.304, 5.901, 2.237], [8.626, 1.268, 2.496], [1.613, 8.264, 6.621], [3.946, 7.762, 3.642], [10.56, 1.773, 6.712], [2.022, 3.884, 9.098], [4.58, 3.415, 9.716], [5.296, 3.544, 2.975], [2.428, 7.917, 10.751], [4.207, 10.015, 10.949], [3.864, 1.953, 0.374], [6.786, 5.126, 1.562], [5.055, 9.853, 3.592], [10.664, 8.174, 2.182], [1.965, 1.293, 6.912], [7.577, 7.198, 0.144], [3.988, 7.847, 7.731], [10.293, 3.291, 1.998], [0.959, 9.225, 9.155], [8.62, 9.59, 6.766], [10.813, 5.341, 3.47], [10.409, 1.102, 0.55], [8.228, 6.89, 2.773], [9.466, 3.872, 6.4], [10.167, 10.277, 8.764], [6.512, 0.808, 3.932], [8.314, 4.968, 4.724], [11.225, 0.44, 2.865]], "Si": [[0.686, 5.898, 4.478], [3.388, 4.537, 9.677], [10.617, 8.744, 0.687], [2.247, 3.677, 5.297], [8.001, 6.183, 1.335], [1.085, 7.802, 9.886], [0.508, 7.22, 7.194], [5.63, 10.782, 11.221], [3.936, 8.412, 11.061], [7.921, 8.625, 10.724], [8.768, 9.272, 5.187], [10.664, 4.865, 1.914], [3.091, 8.891, 6.881], [9.424, 2.086, 1.379], [7.694, 6.423, 4.237], [9.361, 9.029, 8.08], [0.279, 0.236, 1.267], [5.409, 0.038, 3.043], [4.418, 1.855, 10.144], [8.102, 1.024, 4.011], [0.66, 1.416, 5.961], [5.629, 5.107, 2.719], [0.108, 8.523, 3.579], [2.354, 0.39, 8.199], [2.449, 2.195, 1.081], [4.029, 2.636, 3.409]]}}, "structure_relaxed_by_dft": {"cubic_cell_side_angstrom": 11.271, "positions_angstrom": {"B": [[8.578, 2.697, 10.137], [0.199, 10.352, 8.995], [4.255, 8.942, 4.247], [10.346, 3.108, 7.075], [0.525, 10.993, 3.844], [4.246, 7.091, 8.818], [1.688, 4.535, 0.426], [1.384, 3.907, 7.911], [8.714, 3.731, 5.261], [4.148, 7.24, 2.408]], "O": [[0.778, 5.265, 1.137], [1.453, 3.18, 0.311], [1.11, 9.806, 3.489], [0.293, 10.022, 0.626], [10.262, 8.783, 4.695], [0.476, 0.064, 5.148], [1.134, 7.337, 3.909], [2.184, 4.155, 6.826], [0.039, 3.713, 7.851], [2.001, 4.981, 4.377], [11.082, 7.618, 10.882], [4.142, 1.018, 3.249], [9.443, 5.511, 1.035], [1.794, 0.733, 1.107], [3.979, 5.758, 8.796], [3.795, 9.234, 5.491], [7.871, 7.856, 5.007], [2.824, 5.071, 11.125], [8.434, 2.452, 4.739], [2.718, 2.932, 2.5], [8.298, 8.436, 9.158], [9.118, 9.22, 0.319], [0.227, 6.107, 6.02], [10.323, 7.875, 7.539], [8.412, 2.647, 0.165], [5.816, 11.173, 1.506], [6.728, 9.705, 10.811], [0.9, 0.247, 8.994], [0.996, 2.663, 4.982], [3.65, 3.014, 4.95], [5.69, 0.848, 10.293], [3.371, 1.186, 9.134], [6.15, 5.933, 4.019], [4.807, 7.653, 9.95], [8.599, 10.764, 4.452], [4.221, 8.068, 1.33], [2.96, 10.296, 7.696], [8.725, 2.771, 8.929], [1.061, 6.702, 8.648], [4.316, 5.888, 2.235], [8.598, 1.284, 2.442], [1.577, 8.286, 6.61], [3.955, 7.746, 3.662], [10.527, 1.772, 6.735], [2.029, 3.9, 9.097], [4.59, 3.413, 9.706], [5.284, 3.519, 2.98], [2.402, 7.911, 10.741], [4.168, 10.022, 10.963], [3.878, 1.964, 0.393], [6.792, 5.093, 1.565], [5.085, 9.831, 3.617], [10.663, 8.174, 2.185], [1.934, 1.312, 6.931], [7.556, 7.176, 0.13], [3.943, 7.855, 7.732], [10.287, 3.292, 1.983], [0.927, 9.217, 9.15], [8.604, 9.599, 6.736], [10.805, 5.351, 3.46], [10.423, 1.103, 0.526], [8.205, 6.893, 2.754], [9.429, 3.875, 6.415], [10.134, 10.279, 8.748], [6.523, 0.808, 3.929], [8.334, 4.948, 4.678], [11.203, 0.436, 2.851]], "Si": [[0.694, 5.904, 4.463], [3.402, 4.542, 9.67], [10.598, 8.73, 0.686], [2.229, 3.683, 5.301], [7.99, 6.168, 1.322], [1.061, 7.793, 9.871], [0.483, 7.224, 7.178], [5.601, 10.771, 11.227], [3.902, 8.414, 11.066], [7.894, 8.614, 10.718], [8.772, 9.265, 5.16], [10.659, 4.87, 1.907], [3.06, 8.904, 6.878], [9.43, 2.091, 1.34], [7.701, 6.405, 4.224], [9.325, 9.035, 8.062], [0.29, 0.227, 1.256], [5.407, 0.03, 3.064], [4.419, 1.857, 10.146], [8.116, 1.026, 3.976], [0.631, 1.431, 5.973], [5.628, 5.08, 2.72], [0.131, 8.524, 3.576], [2.328, 0.409, 8.217], [2.452, 2.188, 1.088], [4.017, 2.618, 3.428]]}}, "run_times": ["melt and quench on the learned potential PET-MAD-S 1.6 (with VASP's single points, to correct its pressure) (103 atoms): 7,369 s on 4 vCPUs (AMD EPYC).", "r²SCAN+rVV10 relaxation in VASP, 6 runs (98 to 103 atoms): 267 to 592 s each on 16 vCPUs (AMD EPYC, Intel Xeon).", "r²SCAN response to a field in VASP, 4 runs (98 to 103 atoms): 655 to 1,531 s each on 16 vCPUs (AMD EPYC, Intel Xeon).", "r²SCAN response to a field in VASP (again, by damped steps, as the Born charges had missed their sum rule), 3 runs (98 to 103 atoms): 1,503 to 2,003 s each on 16 vCPUs (AMD EPYC, Intel Xeon).", "r²SCAN+rVV10 force constants in VASP, 4 runs (98 to 103 atoms): 392 to 739 s each on 16 vCPUs (AMD EPYC, Intel Xeon).", "r²SCAN+rVV10 elastic constants in VASP, 6 runs (98 to 103 atoms): 740 to 1,042 s each on 16 vCPUs (AMD EPYC, Intel Xeon).", "HSE06 levels in VASP, 4 runs (98 to 103 atoms): 130 to 225 s each on 16 vCPUs (AMD EPYC).", "r²SCAN optical spectrum in VASP, 4 runs (98 to 103 atoms): 430 to 717 s each on 16 vCPUs (AMD EPYC, Intel Xeon).", "melt and quench on the learned potential PET-MAD-S 1.6, 5 runs (98 to 103 atoms): 2,999 to 7,600 s each on 4 vCPUs (AMD EPYC, Intel Xeon)."]}